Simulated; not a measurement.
{"formula": "CdZnSi2P4", "space_group": "I-4", "property": "refractive index and optical absorption", "method": {"name": "r²SCAN by independent particles, moved to HSE06's gap, without excitons, local fields, phonons or spin–orbit coupling", "program": "dft", "known_error": "In our tests on 54 crystals with direct gaps over 1.2 eV, it missed the refractive index measured below the gap by 3% on average, while Abbe numbers were about a quarter too high, and absorption near the edge was often only half the measured."}, "notes": ["The onsets share the error of HSE06's gap. In our tests on 150 semiconductors to which it gave 1 to 4 eV, HSE06 missed the measured gap by 0.3 eV on average, and was up to about 1 eV too narrow in ionic ones.", "The remaining notes are on the crystal's structure and ground state.", "The gap in r²SCAN is typically 20 to 30% too narrow, by our tests."], "structure": {"cell": {"a": 5.526, "c": 10.512}, "sites": [["Cd", "2a", 0, 0, 0], ["Zn", "2c", 0, 0.5, 0.25], ["Si", "2b", 0, 0, 0.5], ["Si", "2d", 0, 0.5, 0.75], ["P", "8g", 0.2184, 0.2384, 0.6304]], "relaxed_in": "r²SCAN", "starting_structure": "a calculated one from the Open Quantum Materials Database"}, "values": {"refractive_index_at_long_wavelengths": 3.03, "electronic_permittivity": 9.17, "refractive_index_at_589_nm": 3.35, "refractive_index_at_589_nm_by_polarisation": {"across c": 3.35, "along c": 3.36}, "birefringence_at_long_wavelengths": 0.007, "birefringence_at_589_nm": 0.013, "abbe_number": null, "onset_of_direct_absorption_at_1_per_μm_eV": 2.71, "onset_above_band_gap_eV": 0.58, "onset_of_direct_absorption_at_10_per_μm_eV": 3.17, "direct_absorption_at_589_nm_per_μm": 0, "efficiency_of_an_ideal_solar_cell_0.5_μm_thick_by_direct_absorption_percent": 8.3}, "ground_state": {"method": "r²SCAN", "program": "dft", "energy_above_hull_meV_per_atom": 14, "magnetic_order": "none"}, "notes_on_the_results": {"notes": ["Every transition is moved up by 0.42 eV, which makes the least direct gap 2.13 eV, as in HSE06. That is also its band gap.", "The transition across r²SCAN's least direct gap, at Γ, is forbidden or nearly so: its Kane energy 2|p|²/m is under 0.01 eV. The first transition at that point whose mean Kane energy is 1 eV or more lies 1.28 eV higher.", "Direct absorption that is under 1 per μm, but can still matter in a thick piece, begins at the least direct gap of 2.13 eV.", "Up to 9 eV, the mean ε₂, smoothed, has a peak of 19 at 4.6 eV.", "The mean index rises by 0.3214 from 656 to 486 nm, for an Abbe number of 7.3, which doesn't count, since the crystal absorbs at or near those wavelengths.", "Sunlight (AM1.5G) offers 11.9 mA/cm² above the band gap of 2.13 eV, of which a film 500 nm thick on a mirror, with no reflection at its front, absorbs 5.0. With only the radiative loss of a perfect absorber with that gap, a film's efficiency would be 8.3%."]}, "run_times": {"this_property": ["HSE06 single point with band energies (8 atoms, 4×4×4 k-mesh, bands at 1 k-point): 20 s on 16 vCPUs (AMD EPYC).", "r²SCAN single point with independent-particle optics, 2 runs (8 atoms, 5×5×5 k-mesh): 9 s (1 k-point for the optics, 14 empty bands) and 67 s (32 empty bands) on 4 vCPUs (AMD EPYC).", "Together these used 10 vCPU-minutes."]}}